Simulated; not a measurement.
{"material": "TiB", "structure_type": "space group Pnma", "space_group": "Pnma (62)", "method": "Plane-wave PAW DFT, on a perfect, fully ordered crystal. r²SCAN, PBEsol and RPBE each relaxed it at 0 K within its space group, and searched its primitive cell for a lower electronic or magnetic state. Each keeps its own lattice. The main method is r²SCAN, whose lattice and moments any further method takes, with no such search. Spin–orbit coupling is left out unless it's named. Each film or square line is a flawless single crystal at 295 K, with the bulk's bands, and with walls that are assumed to scatter every electron diffusely. Grain boundaries, liners, surface states and confinement are left out, so the narrowest widths only show that model's limit. It's solved in the relaxation-time approximation, in which each state takes the transport time of the nearest patch of the Fermi surface in the bulk's full Boltzmann solution for scattering by phonons. A mean is over 192 evenly spread orientations, as for long grains in series.", "lab_check": "This model passed its lab check on elemental metals' films. With diffuse faces the main method differed from 16 measured rises in resistivity of thin single-crystal films, of 6 elemental metals and nearly all from one laboratory, by 39% on average (12 too low), where our limit for passing is 50%, and gave about half of the one magnet's. It differed from 12 less certain values by a factor of 1.5 on average. An earlier study of this model missed a stricter limit on more films. Lines are unchecked. No compound has a firm check.", "conventional_cell_by_method": {"r²SCAN": {"a_A": 6.1024, "b_A": 3.0475, "c_A": 4.557}, "PBEsol": {"a_A": 6.0582, "b_A": 3.0332, "c_A": 4.527}, "RPBE": {"a_A": 6.1538, "b_A": 3.0715, "c_A": 4.5982}}, "primitive_cell_in_r²SCAN": {"vectors_A": [[6.1024, 0.0, 0.0], [0.0, 3.0475, 0.0], [0.0, 0.0, 4.557]], "fractional_sites": [["Ti", 0.1776, 0.25, 0.1225], ["Ti", 0.3224, 0.75, 0.6225], ["Ti", 0.8224, 0.75, 0.8775], ["Ti", 0.6776, 0.25, 0.3775], ["B", 0.03, 0.25, 0.5995], ["B", 0.47, 0.75, 0.0995], ["B", 0.97, 0.75, 0.4005], ["B", 0.53, 0.25, 0.9005]]}, "largest_difference_from_a_fuller_solution_on_the_Cartesian_axes_at_5_to_20_nm_percent": {"r²SCAN": 4.8, "PBEsol": 4.2, "RPBE": 4.4}, "widths_nm": [2, 3, 4, 5, 7, 10, 15, 20, 30, 50], "mean_resistivity_uohm_cm": {"r²SCAN": {"bulk": 19.1, "film": [50.6, 40.9, 35.8, 32.5, 28.7, 25.7, 23.4, 22.3, 21.1, 20.3], "line": [87.6, 64.8, 53.3, 46.3, 38.3, 32.3, 27.6, 25.3, 23.1, 21.4]}, "PBEsol": {"bulk": 18.1, "film": [48.8, 39.4, 34.4, 31.2, 27.5, 24.6, 22.3, 21.2, 20.1, 19.3], "line": [85.0, 62.8, 51.5, 44.7, 36.9, 31.0, 26.4, 24.2, 22.0, 20.4]}, "RPBE": {"bulk": 20.1, "film": [51.9, 42.1, 36.9, 33.6, 29.8, 26.8, 24.4, 23.3, 22.2, 21.3], "line": [88.9, 66.0, 54.4, 47.4, 39.4, 33.3, 28.6, 26.4, 24.1, 22.5]}}, "least_and_most_of_the_orientations_tried_in_r²SCAN_uohm_cm": {"film": {"5 nm": [13.4, 51.6], "10 nm": [11.4, 38.5], "20 nm": [10.4, 31.7]}, "line": {"5 nm": [17.5, 68.6], "10 nm": [13.4, 46.5], "20 nm": [11.3, 35.6]}}, "by_top_face_in_r²SCAN_uohm_cm": {"(001), with the current along [010]": {"film": {"5 nm": 13.6, "10 nm": 11.5, "20 nm": 10.4}, "line": {"5 nm": 17.5, "10 nm": 13.4, "20 nm": 11.3}}, "(001), with the current at right angles to [010]": {"film": {"5 nm": 42.9, "10 nm": 34.3, "20 nm": 29.9}, "line": {"5 nm": 68.6, "10 nm": 46.5, "20 nm": 35.6}}, "(100), with the current along [010]": {"film": {"5 nm": 13.7, "10 nm": 11.5, "20 nm": 10.4}, "line": {"5 nm": 17.5, "10 nm": 13.4, "20 nm": 11.3}}, "(100), with the current at right angles to [010]": {"film": {"5 nm": 34.9, "10 nm": 28.5, "20 nm": 25.1}, "line": {"5 nm": 56.8, "10 nm": 38.6, "20 nm": 29.8}}, "(010), with the current along [001]": {"film": {"5 nm": 44.0, "10 nm": 32.5, "20 nm": 26.8}, "line": {"5 nm": 56.8, "10 nm": 38.6, "20 nm": 29.8}}, "(010), with the current at right angles to [001]": {"film": {"5 nm": 51.6, "10 nm": 38.5, "20 nm": 31.7}, "line": {"5 nm": 68.6, "10 nm": 46.5, "20 nm": 35.6}}, "(110), with the current along [001]": {"film": {"5 nm": 41.6, "10 nm": 31.5, "20 nm": 26.4}, "line": {"5 nm": 57.0, "10 nm": 38.7, "20 nm": 29.8}}, "(110), with the current at right angles to [001]": {"film": {"5 nm": 41.8, "10 nm": 32.1, "20 nm": 27.0}, "line": {"5 nm": 57.2, "10 nm": 39.2, "20 nm": 30.4}}, "(101), with the current along [010]": {"film": {"5 nm": 13.4, "10 nm": 11.4, "20 nm": 10.4}, "line": {"5 nm": 17.5, "10 nm": 13.4, "20 nm": 11.3}}, "(101), with the current at right angles to [010]": {"film": {"5 nm": 38.7, "10 nm": 31.6, "20 nm": 28.0}, "line": {"5 nm": 64.2, "10 nm": 43.5, "20 nm": 33.3}}, "(011), with the current along [01-1]": {"film": {"5 nm": 32.0, "10 nm": 25.1, "20 nm": 21.5}, "line": {"5 nm": 42.8, "10 nm": 30.2, "20 nm": 23.9}}, "(011), with the current at right angles to [01-1]": {"film": {"5 nm": 47.8, "10 nm": 36.8, "20 nm": 31.0}, "line": {"5 nm": 68.5, "10 nm": 46.4, "20 nm": 35.5}}, "(111), with the current along [01-1]": {"film": {"5 nm": 31.7, "10 nm": 24.9, "20 nm": 21.4}, "line": {"5 nm": 42.8, "10 nm": 30.2, "20 nm": 23.9}}, "(111), with the current at right angles to [01-1]": {"film": {"5 nm": 43.7, "10 nm": 33.7, "20 nm": 28.6}, "line": {"5 nm": 62.0, "10 nm": 42.3, "20 nm": 32.6}}}, "mean_resistivity_of_a_10_nm_line": {"range_across_methods_as_percent_of_their_mean": 7.2, "over_copper's_in_the_same_functional": {"r²SCAN": 3.98, "PBEsol": 3.86, "RPBE": 3.84}}, "mean_resistivity_of_a_5_nm_line": {"range_across_methods_as_percent_of_their_mean": 5.9, "over_copper's_in_the_same_functional": {"r²SCAN": 3.19, "PBEsol": 3.12, "RPBE": 3.07}}, "run_times": ["r²SCAN relaxation of the crystal, with a search for lower electronic states, in the DFT code (8 atoms): 141 s on 32 vCPUs (AMD EPYC 9755).", "PBEsol relaxation of the crystal, with a search for lower electronic states, in the DFT code (8 atoms): 41 s on 32 vCPUs (AMD EPYC).", "RPBE relaxation of the crystal, with a search for lower electronic states, in the DFT code (8 atoms): 68 s on 32 vCPUs (Intel Xeon).", "r²SCAN phonons and phonon-limited resistivity, in the DFT code (8 atoms): 100 s on one H100.", "PBEsol phonons and phonon-limited resistivity, in the DFT code (8 atoms): 58 s on one H100.", "RPBE phonons and phonon-limited resistivity, in the DFT code (8 atoms): 63 s on one H100."]}